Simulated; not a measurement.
{"formula": "KNO3", "space_group": "Pnma", "property": "the electronic and static permittivities, Born charges and optical vibrations at Γ", "method": {"name": "the dielectric response, starting from the crystal as relaxed in LDA", "program": "our DFT code", "run_in": "LDA", "as_run": ["Our DFT code calculated the response to a field and the vibrations at Γ by perturbation theory in LDA, for the relaxed crystal."], "by_quantity": ["birefringence: LDA, of the electrons alone, at long wavelengths; in size", "refractive index: LDA, of the electrons alone, at long wavelengths"], "in_general": "Perturbation theory gives the electronic permittivity and, except in most magnets, the Born charges. Where it can't take the ground state's functional, another stands in. Harmonic vibrations give the ions' part. Against measurements, r²SCAN's electronic permittivity was typically 5% off (HSE06's 2%), at worst 31% high or 66% low, and the top frequency 3%. Across 120 crystals, r²SCAN's static permittivity was typically 4% off below 20, and 21% above. Our DFT code gives the electrons' response and force constants. A repeat uses VASP. Our own scripts take slopes where runs give only forces or Berry phases, impose symmetry and sum rules, find the modes, and apply Gonze and Lee's formulas."}, "notes": ["Our DFT code calculated the response to a field and the vibrations at Γ by perturbation theory in LDA, for the relaxed crystal."], "values": {"electronic_permittivity": 2.28, "static_permittivity": 4.2, "refractive_index": 1.51, "birefringence": 0.183, "lowest_optical_vibration_at_Γ_in_cm⁻¹": 55, "highest_vibration_at_Γ_without_the_longitudinal_shift_in_cm⁻¹": 1485, "highest_vibration_at_Γ_with_the_longitudinal_shift_in_cm⁻¹": 1491}, "structure": {"cell": {"a": 5.915, "b": 5.272, "c": 8.953}, "sites": [["K", "4c", 0.2448, 0.25, 0.0831], ["N", "4c", 0.0953, 0.25, 0.7455], ["O", "4c", 0.0995, 0.25, 0.6063], ["O", "8d", 0.0954, 0.0451, 0.8152]], "relaxed_in": "LDA", "starting_structure": "a measured one from the Crystallography Open Database"}, "notes_on_the_results": {"notes": ["Electronic permittivity ε∞, with the ions held: 1.92 along a, 2.46 along b and 2.46 along c, with a mean of 2.28. Well below the gap and above the vibrations, the mean gives a refractive index of 1.510, and the birefringence is 0.183.", "Born charges in e, as means over directions: K +1.21, N +1.72 (principal values +0.25, +2.44 and +2.48), O1 −0.98 (principal values −1.76, −0.72 and −0.45), O2 −0.98 (principal values −1.76, −0.73 and −0.45).", "Static permittivity, with the ions free and the cell held: 3.73 along a, 4.51 along b and 4.44 along c, with a mean of 4.23. Of the 1.95 that the ions add to the mean, 0.59 comes from the vibration at 140 cm⁻¹ (kinetic energy 61% K and 30% O), 0.55 from that at 175 cm⁻¹ (58% K and 35% O) and 0.50 from that at 180 cm⁻¹ (57% K and 35% O). The polar vibrations' mean frequency, weighted by what each adds and taken over inverse squares, is 169 cm⁻¹. That leaves out those under 140 cm⁻¹, which together add only 0.08.", "Optical vibrations at Γ, without the longitudinal shift, run from 55 to 1485 cm⁻¹, and number 57. The lowest one's kinetic energy is 51% O, 35% K and 14% N, and the highest one's 70% N and 30% O. With the field that a long polar wave brings, the highest frequency in any direction is 1491 cm⁻¹."]}, "run_times": {"this_calculation": ["Our DFT code, LDA DFPT Γ-point phonons, permittivity and Born charges with their ground state (20 atoms, 75 k-points, 75-point k-mesh for the density and further k-points of its own for the field's response): 25 s on 16 vCPUs (Intel Xeon)."]}}